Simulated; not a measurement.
{"formula": "Sc6WTe2", "space_group": "P-62m", "property": "orbital make-up of the electronic states", "method": {"name": "r²SCAN, with Löwdin's projections of the states", "program": "our DFT code", "known_error": "In our tests on 61 crystals, our DFT code and VASP agreed within 0.05 eV on a centre and 1 point on a share nine times in ten, but another choice of orbitals often changes a share by 10 to 60% of itself, and typically moves a centre by 0.1 eV, or by 0.3 for an early metal's d and 0.7 for a metal's p."}, "notes": ["Our DFT code projects the states on free atoms' orbitals, made orthogonal by Löwdin's method, and our own script averages over energy, so counts and shares are approximate.", "A shell's centre is the mean energy of the middle 80% of its filled states, over all its element's atoms, and its marks are the means around their 10% and 90% points. Its count includes its share of the bonds, so a formally empty shell has one too.", "Energies are from the Fermi level, and states are counted down to −17 eV. A shell may have gaps between its marks, so its centre is a mean and needn't be a level. Weight in a distant band can pull a mark far out, and the centre too.", "Densities of states are of both spins, and are converged to about 5%, except beside narrow peaks and in dips. Those at the Fermi level are averaged over about 0.1 eV, so beside a steep edge they take in its tail.", "The rest of the states lies in shells that aren't named, such as most elements' outer s, or in no orbital, as between the atoms. Most metals' empty p shells aren't projected on, so their neighbours' counts and shares take in part of that weight.", "The d shell of Sc is wide enough to take in part of the neighbours' states, so its weight in the filled states and at the Fermi level can be too high.", "These states are calculated without spin–orbit coupling, which would split Te 5p and W 5d."], "values": {"filled_shells": {"Sc 3d": {"electrons_per_atom": 1.9, "centre_eV": -1.66, "lower_mark_eV": -4.6, "upper_mark_eV": -0.3}, "W 5d": {"electrons_per_atom": 5.3, "centre_eV": -1.74, "lower_mark_eV": -2.2, "upper_mark_eV": -1.1}, "Te 5s": {"electrons_per_atom": 1.7, "centre_eV": -12.95, "lower_mark_eV": -13.3, "upper_mark_eV": -11.6}, "Te 5p": {"electrons_per_atom": 4.6, "centre_eV": -4.74, "lower_mark_eV": -5.8, "upper_mark_eV": -3.1}}, "states_at_the_fermi_level_per_eV_per_atom": 0.83, "mean_states_per_eV_per_atom_in_ranges_from_the_fermi_level": {"−1.5 to 0 eV": 0.65, "−0.3 to 0 eV": 0.65, "0 to 0.3 eV": 0.73, "0 to 1.5 eV": 1.16}, "shares_at_the_fermi_level_percent": {"Sc 3d": 82, "W 5d": 7, "Te 5p": 2, "the rest": 9}, "states_at_the_fermi_level_per_eV_per_atom_of_its_element": {"Sc 3d": 1.02, "W 5d": 0.52, "Te 5s": 0.008, "Te 5p": 0.066}}, "structure": {"cell": {"a": 7.663, "c": 4.063}, "sites": [["Sc", "3f", 0.3877, 0, 0], ["Sc", "3g", 0.7655, 0, 0.5], ["W", "1a", 0, 0, 0], ["Te", "2d", "1/3", "2/3", 0.5]], "relaxed_in": "r²SCAN", "starting_structure": "a calculated one from the Alexandria database"}, "ground_state": {"method": "r²SCAN", "program": "our DFT code", "energy_above_hull_meV_per_atom": 30, "magnetic_order": "none"}, "notes_on_the_results": {"notes": ["Within 1.5 eV of the Fermi level the density of states, per eV and atom and averaged over about 0.1 eV, is highest (1.77) at +0.90 eV. Within 1.5 eV of the Fermi level it is lowest (0.16) at −0.45 eV."]}, "run_times": {"this_property": ["Our DFT code, r²SCAN single point with density of states (9 atoms, 324 k-points, 1,600-point k-mesh for the density of states): 23 s on 16 vCPUs (AMD EPYC)."]}}